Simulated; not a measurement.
{"formula": "K3Pu2SbTe6", "space_group": "C2/m", "property": "Mössbauer parameters", "of": {"nucleus": "121Sb"}, "method": {"name": "r²SCAN+rVV10", "program": "dft", "known_error": "In our tests its isomer shifts missed 16 measured ones by 0.5 mm/s on average, and its quadrupole couplings missed 83 measured ones of various elements, three of them Sb's, by 10% in the median."}, "notes": ["The parameters are for atoms at rest. Velocities are for the γ ray of 37.13 keV. The coupling is eQVzz, for the ground level's tabulated quadrupole moment Q of −543 mb (Stone, IAEA, INDC(NDS)-0833, 2021).", "The hyperfine field rests on the calculated magnetic order, leaves out its orbital and dipolar parts, and isn't given as a value. At Sb in Pd₂MnSb it was 15% too large (Phys. Rev. C 13, OSTI 7362589).", "The isomer shift is against InSb, from the density at the nucleus by a straight line that is fitted to the measured shifts of 16 sites. In our tests that line put InSb itself at +0.47 mm/s, and not at zero. How well it ranks similar crystals hasn't been tested.", "Spin–orbit coupling is left out, which can move the gradients at and beside Pu, Sb and Te. In our tests it moved some heavy elements' by next to nothing, and Bi's in Bi₂Se₃ by over half.", "The gradients are those of the magnetic state, whose order, uneven filling of the orbitals or slight distortion can give a site a gradient or an asymmetry that the structure's symmetry forbids.", "The remaining notes are on the crystal's structure and ground state.", "A partly filled 5f shell has several states in r²SCAN, and a calculation can end in one that is up to 0.1 eV per atom above the lowest, with another gap and another ranking of the magnetic orders.", "With moments on an open 5f shell, the gap in r²SCAN+rVV10 was typically one to two thirds of HSE06's in our tests, both without spin–orbit coupling, which may narrow them.", "r²SCAN+rVV10 can choose the wrong magnetic order, or give one to a crystal that really has none."], "caution": "The crystal's structure or ground state is in some doubt; see the notes after the results.", "values": {"sites": {"Sb": {"isomer_shift_mm_per_s": -7.16, "quadrupole_coupling_mm_per_s": 1.72, "Vzz_1e21_V_per_m2": -3.92, "asymmetry": 0.2, "Vzz_axis": "at 55° to its shortest bond (to Te)", "contact_hyperfine_field_T": null}}}, "structure": {"cell": {"a": 7.937, "b": 13.633, "c": 8.452, "beta": 108.15}, "sites": [["K", "2a", 0, 0, 0], ["K", "4g", 0, 0.3327, 0], ["Pu", "4h", 0, 0.1667, 0.5], ["Sb", "2d", 0, 0.5, 0.5], ["Te", "4i", 0.2438, 0, 0.7109], ["Te", "8j", 0.2338, 0.3361, 0.7122]], "relaxed_in": "r²SCAN+rVV10", "starting_structure": "a calculated one from the Alexandria database"}, "ground_state": {"method": "r²SCAN+rVV10", "program": "dft", "energy_above_hull_meV_per_atom": 4, "magnetic_order": "antiferromagnetic"}, "notes_on_the_results": {"notes": ["At Sb the calculation gives a contact hyperfine field of zero.", "By Löwdin's projections, Sb's valence shell holds 1.96 s and 2.53 p electrons, of which the p orbital along the axis of Vzz holds 0.88 electrons, and the two across it 0.82 each on average. These counts move charge from anions to cations, so they compare only between sites with like neighbours, and to about 0.03 electron. In our tests an imbalance of under 0.2 electron followed the gradient poorly. In a few test crystals an s electron was worth about −19 mm/s of shift, and a p electron +1.", "The remaining notes are on the crystal's structure and ground state.", "The ground state's moments on plutonium are the spins alone, without the orbital moments that spin–orbit coupling brings. The real moments on plutonium, and their order, may be quite different, or they may vanish.", "The ground state's band edges weren't searched for again with spin–orbit coupling, so its gap with that may be too wide."]}, "run_times": {"this_property": ["r²SCAN+rVV10 single point with electric field gradients (24 atoms, 48 k-points, spin-polarised): 28 min on 16 vCPUs (Intel Xeon).", "r²SCAN+rVV10 single point (24 atoms, 48 k-points, spin-polarised): 22 min on 16 vCPUs (Intel Xeon).", "Together these used 13 vCPU-hours."]}}